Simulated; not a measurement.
{"formula": "CdRuTeO6", "space_group": "P-31c", "property": "effective masses", "method": {"name": "r²SCAN without spin–orbit coupling or phonons, as the bare bands' conductivity masses, averaged over each edge's carriers at 300 K", "program": "The DFT code and BoltzTraP2 26.3.1", "known_error": "We have no test on magnets or on bands as narrow as its holes', whose masses depend strongly on the functional, and whose real carriers often hop as small polarons."}, "notes": ["A carrier's mass is the harmonic mean over directions.", "The distance to the next band is the least at one k-point, among the states within 0.1 eV of the edge.", "The masses are averaged over magnetic domains.", "Spin–orbit coupling on its heavy atoms can change the masses markedly.", "The moments are held in their order, which a real crystal may have lost at 300 K. Another order, even of nearly the same energy, can halve or double a heavy mass.", "Values are capped at 50 mₑ. A heavier mass is only rough, and the interpolation's noise can make it far too light.", "Coordinates of k are in the reciprocal axes of the conventional cell.", "The remaining notes are on the crystal's structure and ground state.", "The magnetic orders were compared without spin–orbit coupling, which is strong on Ru, and can change which is lowest.", "r²SCAN can choose the wrong magnetic order, or give one to a crystal that really has none."], "caution": "Some of these results are doubtful; see the notes after them.", "structure": {"cell": {"a": 5.208, "c": 9.578}, "sites": [["Cd", "2b", 0, 0, 0], ["Ru", "2c", "1/3", "2/3", 0.25], ["Te", "2d", "2/3", "1/3", 0.25], ["O", "12i", 0.0054, 0.3674, 0.6394]], "relaxed_in": "r²SCAN", "starting_structure": "a calculated one from the Alexandria database"}, "values": {"electron_mass_mₑ": 1.5, "electron_masses_by_direction_mₑ": {"in the ab plane": 0.98, "along c": "over 50"}, "electron_density_of_states_mass_mₑ": 3.8, "effective_density_of_conduction_states_at_300_K_per_cm3": 1.8e+20, "conduction_bottom_at": "near k = (0.25, 0, 0.5)", "distance_to_the_next_conduction_band_of_its_spin_eV": 0.38, "hole_mass_mₑ": 3.5, "hole_masses_by_direction_mₑ": {"in the ab plane": 2.3, "along c": "over 50"}, "hole_density_of_states_mass_mₑ": 12, "effective_density_of_valence_states_at_300_K_per_cm3": 1e+21, "valence_top_at": "near k = (0.67, −0.33, 0.27)", "distance_to_the_next_valence_band_of_its_spin_eV": 0.51}, "ground_state": {"method": "r²SCAN", "program": "dft", "energy_above_hull_meV_per_atom": 14, "magnetic_order": "antiferromagnetic"}, "notes_on_the_results": {"notes": ["Electrons, whose edge lies at a point near k = (0.25, 0, 0.5): 0.98 mₑ in the ab plane and 1400 along c, with a harmonic mean of 1.46. Their density-of-states mass, with all bands and valleys, is 3.78 mₑ. At the edge's own wavevector, the next band of its spin lies 0.52 eV higher. Among the states within 0.1 eV of the edge, that vertical distance falls to about 0.38 eV.", "Holes, whose edge lies at a point near k = (0.67, −0.33, 0.27): 2.31 mₑ in the ab plane and 1500 along c, with a harmonic mean of 3.46. Their density-of-states mass, with all bands and valleys, is 11.7 mₑ. At the edge's own wavevector, the next band of its spin lies 0.68 eV lower. Among the states within 0.1 eV of the edge, that vertical distance falls to about 0.51 eV.", "HSE06 puts the valence top at M, so the holes' masses may differ from these.", "The gap of these bands, 0.34 eV, is well under HSE06's, 1.82, but HSE06 can overstate the gaps of such compounds, so either may be the nearer.", "The real crystal may be a metal, without these band edges.", "The remaining notes are on the crystal's structure and ground state.", "A distortion to a lower symmetry strains the crystal by up to 1.1% and shifts atoms by up to 0.04 Å, which is averaged out in the structure that is given.", "Without a U, the gap in r²SCAN of a compound with moments on an open d shell can be several times too narrow."]}, "run_times": {"this_property": ["r²SCAN single point with band energies, 6 runs (18 atoms, 160 k-points, spin-polarised): from 62 s (bands at 78 k-points) to 2.6 min (bands at 320 k-points) on 16 vCPUs (Intel Xeon), summing to 10 min.", "BoltzTraP2, band interpolation and Boltzmann transport (18 atoms, 6 bands, 589 irreducible k-points): 10 s on 4 vCPUs (AMD EPYC).", "Together these used 2.7 vCPU-hours."]}}